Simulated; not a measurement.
{"material": "amorphous SiO₂/largely crystalline HfO₂ with an oxide layer of 50% Al and 50% Zr", "family": "dipole layers between amorphous silica and largely crystalline hafnia", "design": {"dopant": "Al", "codopant": "Zr", "share": 50}, "added_cations_1e14_per_cm2": {"Al": 3.63, "Zr": 3.63}, "method": "Learned potentials made this structure. NEP89 quenched the two films, and PET-MAD relaxed them, and then, with every mass set to 25 u, melted the middle of the stack at 5000 K, held it at 3200 K for 4.5 ps, cooled it to 1400 K in 9 ps and then to 100 K, and relaxed it. r²SCAN at 500 eV (PAW, Γ point, dipole correction) then relaxed it for up to 12 steps, towards 0.12 eV/Å. Atoms tagged 0 stayed where the potentials put them, and those tagged 2 moved as one body. The undoped stacks' and crystalline oxides' values were calculated beforehand in the DFT code, with the same PAW files. A threshold shift is the vacuum step of a blank, which is the same stack with a layer of HfO₂, less this stack's.", "check_against_measurements": "This method missed its check: for six elements, differences between mean shifts were 0.32 V off, where 0.25 was allowed and predicting no change gives 0.44. That supports a large change's direction, and not its size. The other quantities are unchecked. Measured with Al alone, in other stacks: +40 mV for each 10¹⁴/cm² (Suarez-Segovia et al., IEEE Electron Device Letters), and +0.12 V for 0.56 nm of its oxide (Zheng et al., IEEE Transactions on Electron Devices, 2022). No measured shift was compared for Zr.", "limits": "There is no silicon channel, gate metal or fixed charge, and the layer was put at the interface by hand. The potentials have no explicit long-range electrostatics. PET-MAD's energies favour large dipoles more than r²SCAN's do, so it probably exaggerates differences between layers. The slab's free faces can set its gap. The melt's height is fixed by an assumed volume for each oxide, which the added thickness mostly repeats.", "note": "This is one small glass. Its step scatters from glass to glass by 0.6 to 1.2 V, depending on the layer, so only the mean of many is a prediction. A state's shares are as the DFT code divides it among the atoms, and another division would give other shares.", "zero_of_the_shifts": "The blank only adds HfO₂ to HfO₂, which should shift nothing, yet its vacuum step lies 0.26 ± 0.05 V from that of the stack with no layer, for an unknown cause. So the zero of these shifts is unsure by about that much, and those from the blank were mostly more negative than the measured ones.", "threshold_shift_of_all_cells_V": {"mean": 0.092, "standard_error": 0.076, "cells": 128, "mean_from_the_stack_with_no_layer": 0.357}, "r2SCAN": {"vacuum_step_hafnia_less_silica_eV": -1.77, "slab_gap_eV": 4.364, "highest_filled_state_shares": {"Si": 0.01, "O": 0.95, "Hf": 0.02, "Al": 0.01, "Zr": 0.02}, "lowest_empty_state_shares": {"Si": 0.0, "O": 0.39, "Hf": 0.41, "Al": 0.01, "Zr": 0.19}, "threshold_shift_V": -0.205, "largest_force_left_eV_per_angstrom": 0.076, "dopants": {"Al": {"effective_coordination_number": 3.84, "oxygen_bond_angstrom": 1.764, "share_of_its_oxygens_on_Si": 0.53, "share_of_its_oxygens_on_Hf": 0.4}, "Zr": {"effective_coordination_number": 4.84, "oxygen_bond_angstrom": 2.072, "share_of_its_oxygens_on_Si": 0.35, "share_of_its_oxygens_on_Hf": 0.53}}, "Si_O_Si_bridges": 42, "oxygens_on_one_Si": 12, "O_O_bonds": 0}, "structure_from_the_learned_potentials": {"cell_angstrom": [10.5, 10.5, 29.0], "elements": "Si Si O O O Si O Si Si O O Si O O Si O O O O O O Si O O Si Si Si Si O O O Si O O O O Si O Si O O O O O Si O O O Si O O Si O Si O O Si O O O Si O Si O O O O O Si O Si O O O O Hf O Hf O Hf O O Hf O Hf Hf O O Hf O O O Hf O Hf O Hf O O O Hf O Hf O Hf Hf O Hf O O O O O O O O O O O O Hf O O O O Hf Hf O O Hf O O O Hf Hf Hf O Hf O O Hf O O O O O O O Al O O O Zr Zr O O Zr O Al Al O Al O Zr O O", "tags": "0110110001000111101101101011110110011101111111001001001110100000110001002121111122221222211212122111112211122121112121212212121212222122211122111111111111111111111111", "positions_angstrom": [[5.265, 9.789, 6.266], [7.512, 5.835, 9.354], [8.709, 2.05, 16.262], [4.364, 3.748, 6.671], [8.563, 5.287, 10.456], [0.927, 4.469, 15.203], [2.082, 4.79, 7.322], [4.171, 7.804, 8.28], [0.012, 1.104, 6.993], [3.636, 1.16, 12.201], [4.382, 6.175, 7.999], [0.307, 8.926, 6.002], [2.952, 1.602, 7.476], [0.629, 3.556, 13.886], [9.406, 8.993, 11.113], [6.605, 2.757, 11.074], [6.945, 7.31, 13.092], [5.263, 8.869, 7.644], [9.296, 2.742, 10.374], [9.959, 10.454, 10.846], [6.665, 4.502, 8.792], [3.861, 7.795, 11.312], [1.824, 2.941, 9.199], [0.81, 10.486, 6.105], [4.363, 0.786, 13.588], [8.231, 9.89, 6.238], [1.272, 8.758, 12.854], [6.69, 7.907, 11.627], [0.356, 4.605, 11.448], [1.41, 10.375, 12.718], [0.596, 0.721, 8.491], [6.997, 2.294, 12.583], [1.998, 5.599, 14.748], [3.448, 6.298, 5.63], [4.139, 8.991, 5.34], [7.816, 9.052, 11.427], [2.153, 0.85, 11.686], [4.577, 4.134, 10.459], [2.056, 1.378, 8.809], [2.478, 8.304, 11.892], [9.513, 8.094, 9.781], [1.631, 8.326, 14.342], [6.656, 6.908, 10.281], [5.215, 4.462, 13.083], [9.776, 4.252, 10.276], [1.006, 2.088, 11.809], [1.498, 8.148, 5.21], [10.365, 4.466, 8.798], [1.229, 3.657, 12.397], [6.758, 9.815, 5.58], [2.825, 8.132, 7.421], [5.836, 3.424, 9.753], [8.307, 6.558, 8.091], [2.994, 7.885, 5.813], [3.772, 8.078, 9.756], [2.486, 0.554, 10.126], [4.162, 4.702, 11.922], [8.932, 0.849, 6.63], [10.311, 8.315, 12.304], [9.318, 9.075, 5.312], [3.603, 5.219, 6.891], [0.397, 2.699, 6.883], [4.455, 2.186, 7.278], [5.073, 0.924, 6.441], [3.935, 6.262, 11.708], [7.289, 5.78, 15.172], [5.297, 2.321, 8.677], [10.45, 8.149, 7.42], [1.056, 3.74, 7.991], [5.209, 8.584, 11.723], [9.045, 8.014, 8.249], [8.076, 9.159, 7.671], [2.115, 5.694, 23.73], [2.13, 4.466, 20.109], [9.111, 5.694, 23.726], [9.091, 8.728, 18.195], [7.205, 2.605, 18.354], [3.886, 5.675, 19.688], [2.826, 9.811, 16.491], [7.289, 0.89, 19.662], [9.104, 2.885, 23.786], [2.11, 0.444, 23.736], [0.362, 1.736, 23.364], [0.366, 0.482, 21.78], [9.178, 3.062, 17.919], [9.117, 9.573, 22.266], [9.116, 0.445, 23.738], [0.361, 3.208, 21.978], [3.863, 6.984, 23.362], [9.127, 1.872, 19.67], [7.678, 7.603, 19.171], [5.612, 8.134, 23.789], [7.304, 5.683, 19.564], [5.608, 0.444, 23.722], [2.024, 8.552, 18.25], [7.37, 0.477, 21.78], [2.114, 4.322, 22.259], [0.045, 7.334, 18.53], [5.353, 6.756, 18.893], [2.112, 1.763, 19.875], [5.343, 2.866, 17.709], [3.514, 1.727, 17.733], [9.108, 4.319, 22.26], [7.349, 5.73, 21.78], [0.482, 5.792, 19.691], [3.759, 0.532, 19.7], [5.631, 1.248, 16.414], [5.606, 4.324, 22.263], [2.115, 2.886, 23.787], [2.845, 7.124, 16.936], [2.113, 8.136, 23.788], [7.64, 9.786, 14.908], [0.347, 9.781, 18.002], [5.341, 1.76, 19.559], [7.367, 8.454, 21.977], [3.94, 9.327, 18.611], [5.608, 5.692, 23.741], [9.171, 9.807, 20.077], [3.851, 0.475, 21.775], [2.334, 6.976, 19.592], [5.614, 9.566, 22.259], [5.605, 2.884, 23.787], [1.956, 9.73, 20.074], [3.864, 8.451, 21.969], [8.058, 4.996, 17.777], [3.858, 1.735, 23.356], [1.953, 3.154, 18.35], [3.86, 3.198, 21.961], [5.657, 4.557, 20.124], [7.362, 6.984, 23.364], [0.366, 8.454, 21.967], [0.367, 5.732, 21.775], [7.355, 3.204, 21.967], [0.325, 0.63, 19.593], [0.366, 6.988, 23.358], [2.114, 9.572, 22.261], [3.867, 5.728, 21.778], [5.86, 8.647, 18.428], [4.414, 9.75, 14.124], [3.601, 1.597, 14.745], [7.358, 1.738, 23.358], [9.118, 8.134, 23.79], [10.015, 4.92, 15.829], [9.1, 4.921, 20.184], [5.937, 1.199, 13.287], [5.262, 4.071, 15.991], [3.78, 4.391, 18.08], [2.776, 3.974, 12.329], [8.614, 5.83, 16.309], [8.502, 7.62, 16.473], [5.767, 9.841, 20.171], [1.939, 3.743, 16.304], [3.515, 5.356, 16.048], [7.342, 1.162, 15.216], [0.314, 4.393, 18.322], [7.192, 3.167, 13.981], [3.426, 8.336, 15.222], [0.431, 1.913, 17.944], [6.196, 4.564, 14.517], [3.79, 0.772, 16.254], [4.608, 6.638, 14.926], [9.672, 1.496, 11.463], [5.557, 8.528, 16.454], [6.883, 7.905, 15.023], [7.432, 10.075, 18.096], [8.404, 1.494, 12.66]]}, "structure_after_r2SCAN": {"cell_angstrom": [10.5, 10.5, 29.0], "elements": "Si Si O O O Si O Si Si O O Si O O Si O O O O O O Si O O Si Si Si Si O O O Si O O O O Si O Si O O O O O Si O O O Si O O Si O Si O O Si O O O Si O Si O O O O O Si O Si O O O O Hf O Hf O Hf O O Hf O Hf Hf O O Hf O O O Hf O Hf O Hf O O O Hf O Hf O Hf Hf O Hf O O O O O O O O O O O O Hf O O O O Hf Hf O O Hf O O O Hf Hf Hf O Hf O O Hf O O O O O O O Al O O O Zr Zr O O Zr O Al Al O Al O Zr O O", "tags": "0110110001000111101101101011110110011101111111001001001110100000110001002121111122221222211212122111112211122121112121212212121212222122211122111111111111111111111111", "positions_angstrom": [[5.265, 9.789, 6.266], [7.524, 5.825, 9.35], [8.902, 2.018, 16.171], [4.364, 3.748, 6.671], [8.568, 5.268, 10.457], [1.205, 4.542, 15.17], [2.082, 4.79, 7.322], [4.171, 7.804, 8.28], [0.012, 1.104, 6.993], [3.661, 1.087, 12.232], [4.382, 6.175, 7.999], [0.307, 8.926, 6.002], [2.952, 1.602, 7.476], [0.8, 3.605, 13.9], [9.442, 8.968, 11.113], [6.637, 2.695, 11.025], [7.005, 7.231, 13.071], [5.263, 8.869, 7.644], [9.322, 2.736, 10.421], [9.994, 10.428, 10.834], [6.665, 4.502, 8.792], [3.898, 7.802, 11.325], [1.822, 2.94, 9.2], [0.81, 10.486, 6.105], [4.44, 0.748, 13.596], [8.231, 9.89, 6.238], [1.311, 8.758, 12.862], [6.734, 7.873, 11.632], [0.382, 4.595, 11.453], [1.394, 10.383, 12.752], [0.596, 0.721, 8.491], [7.05, 2.246, 12.521], [2.349, 5.594, 14.677], [3.448, 6.298, 5.63], [4.139, 8.991, 5.34], [7.858, 9.023, 11.448], [2.172, 0.826, 11.708], [4.667, 4.192, 10.487], [2.056, 1.378, 8.809], [2.538, 8.397, 11.883], [9.524, 8.073, 9.779], [1.693, 8.282, 14.332], [6.672, 6.897, 10.278], [5.243, 4.484, 13.131], [9.794, 4.246, 10.284], [1.032, 2.077, 11.829], [1.498, 8.148, 5.21], [10.365, 4.466, 8.798], [1.293, 3.654, 12.373], [6.758, 9.815, 5.58], [2.825, 8.132, 7.421], [5.859, 3.419, 9.743], [8.307, 6.558, 8.091], [2.994, 7.885, 5.813], [3.804, 8.055, 9.765], [2.489, 0.567, 10.138], [4.211, 4.722, 11.95], [8.932, 0.849, 6.63], [10.365, 8.288, 12.294], [9.318, 9.075, 5.312], [3.603, 5.219, 6.891], [0.397, 2.699, 6.883], [4.455, 2.186, 7.278], [5.073, 0.924, 6.441], [3.909, 6.281, 11.783], [7.531, 5.733, 15.127], [5.297, 2.321, 8.677], [10.45, 8.149, 7.42], [1.056, 3.74, 7.991], [5.259, 8.562, 11.736], [9.045, 8.014, 8.249], [8.076, 9.159, 7.671], [2.382, 5.648, 23.711], [2.395, 4.379, 20.079], [9.378, 5.648, 23.708], [9.331, 8.644, 18.202], [7.452, 2.528, 18.316], [4.155, 5.572, 19.656], [3.025, 9.697, 16.486], [7.533, 0.818, 19.634], [9.371, 2.838, 23.767], [2.376, 0.397, 23.717], [0.629, 1.689, 23.345], [0.632, 0.436, 21.762], [9.418, 2.965, 17.867], [9.384, 9.527, 22.248], [9.382, 0.399, 23.719], [0.628, 3.162, 21.959], [4.13, 6.937, 23.343], [9.38, 1.789, 19.617], [7.923, 7.52, 19.19], [5.879, 8.087, 23.77], [7.567, 5.6, 19.537], [5.875, 0.397, 23.704], [2.267, 8.46, 18.255], [7.637, 0.43, 21.761], [2.38, 4.275, 22.24], [0.286, 7.249, 18.536], [5.602, 6.652, 18.816], [2.359, 1.686, 19.832], [5.601, 2.748, 17.624], [3.769, 1.615, 17.691], [9.375, 4.273, 22.242], [7.616, 5.684, 21.761], [0.741, 5.695, 19.664], [4.014, 0.461, 19.671], [5.881, 1.162, 16.322], [5.872, 4.277, 22.244], [2.382, 2.84, 23.768], [3.056, 7.038, 16.914], [2.38, 8.09, 23.769], [7.814, 9.708, 14.837], [0.588, 9.694, 17.993], [5.588, 1.685, 19.504], [7.634, 8.408, 21.958], [4.186, 9.243, 18.612], [5.875, 5.645, 23.722], [9.433, 9.732, 20.07], [4.118, 0.428, 21.756], [2.601, 6.876, 19.564], [5.88, 9.519, 22.24], [5.872, 2.838, 23.768], [2.21, 9.658, 20.062], [4.131, 8.404, 21.95], [8.331, 4.926, 17.74], [4.124, 1.688, 23.337], [2.2, 3.068, 18.302], [4.127, 3.152, 21.943], [5.921, 4.499, 20.126], [7.629, 6.937, 23.345], [0.632, 8.408, 21.948], [0.634, 5.685, 21.756], [7.622, 3.158, 21.949], [0.577, 0.555, 19.56], [0.632, 6.941, 23.339], [2.381, 9.526, 22.242], [4.134, 5.681, 21.759], [6.103, 8.564, 18.41], [4.492, 9.713, 14.146], [3.742, 1.56, 14.785], [7.625, 1.691, 23.339], [9.385, 8.088, 23.771], [10.339, 5.084, 15.802], [9.358, 4.844, 20.167], [6.001, 1.174, 13.258], [5.539, 4.03, 15.957], [4.053, 4.277, 18.052], [2.842, 3.919, 12.251], [8.844, 5.808, 16.284], [8.668, 7.582, 16.49], [6.019, 9.779, 20.153], [2.179, 3.78, 16.28], [3.812, 5.285, 16.045], [7.59, 1.097, 15.063], [0.553, 4.292, 18.302], [7.319, 3.178, 13.846], [3.512, 8.23, 15.175], [0.681, 1.824, 17.881], [6.39, 4.568, 14.445], [4.034, 0.633, 16.222], [4.882, 6.645, 14.965], [9.725, 1.464, 11.465], [5.777, 8.525, 16.462], [7.028, 7.832, 15.016], [7.684, 9.994, 18.096], [8.442, 1.395, 12.659]]}, "run_times": ["melt and quench of 2 cells with the learned potential PET-MAD, 64 runs (166 atoms): 2,160 to 4,729 s each on 4 vCPUs (Intel Xeon).", "r²SCAN relaxation, 128 runs (166 atoms): 83 to 837 s each on 16 vCPUs (AMD EPYC, Intel Xeon).", "HSE06 single point, 4 runs (166 atoms): 379 to 714 s each on 16 vCPUs (AMD EPYC, Intel Xeon)."]}